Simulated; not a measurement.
{"formula": "RbTlAu2S2", "space_group": "Amm2", "property": "spin–orbit splittings at the band edges", "method": {"name": "r²SCAN with spin–orbit coupling", "program": "dft", "known_error": "In our tests on 11 semiconductors with no atom heavier than tellurium, r²SCAN's split-off energies were typically 5% under the measured ones (in Carrier and Wei, arXiv:cond-mat/0403409), while its gaps are usually too narrow, and its spin splittings have had only one test against measurement (Sakano et al., arXiv:1205.3005)."}, "notes": ["The bands, and so the gap, were made self-consistent with spin–orbit coupling, with no atom moved.", "Coordinates of k are in the reciprocal axes of the conventional cell.", "The remaining notes are on the crystal's structure and ground state.", "The gap in r²SCAN+rVV10 is typically 20 to 30% too narrow, by our tests.", "With spin–orbit coupling a gap in r²SCAN+rVV10 is usually too narrow, so it needn't be nearer the real one than the gap without."], "values": {"r²SCAN_gap_without_the_coupling_eV": 1.45, "r²SCAN_gap_with_the_coupling_eV": 1.22, "valence_top_at": "near k = (0, 0.51, 0.48)", "conduction_bottom_at": "near k = (0.04, 0.43, 0.48)", "valence_spin_splitting_meV": 1, "valence_spin_splitting_coefficient_α_eV_Å": 0.12, "conduction_spin_splitting_meV": 100, "conduction_spin_splitting_coefficient_α_eV_Å": 0.85}, "structure": {"cell": {"a": 6.385, "b": 6.419, "c": 8.065}, "sites": [["Rb", "2a", 0, 0, 0], ["Tl", "2b", 0.5, 0, 0.2778], ["Au", "4c", 0.2533, 0, 0.6129], ["S", "2a", 0, 0, 0.4067], ["S", "2b", 0.5, 0, 0.825]], "relaxed_in": "r²SCAN+rVV10", "starting_structure": "a calculated one from the Open Quantum Materials Database"}, "ground_state": {"method": "r²SCAN+rVV10", "program": "dft", "energy_above_hull_meV_per_atom": 19, "magnetic_order": "none"}, "notes_on_the_results": {"notes": ["Without the coupling, neither edge is a threefold level that lies clear of the other bands, so no split-off energy is given.", "Spins at the valence edge: the band's two branches lie 1.5 meV apart. The edge lies 0.018 Å⁻¹ from the zone-boundary point k = (0, 0.5, 0.5), where time reversal makes them meet, and under 1 meV higher than the band there. Near that point they part by 2αk, with a linear coefficient α of 0.12 eV Å roughly along [0 1 0] and next to nothing across it. The edge was found in a direction in which α is under 0.05 eV Å. The spins keep mostly to one axis, along [1 0 0]. Their component along it makes up 92% of their squared length, with each direction of k weighted by its splitting squared. Rashba's pattern makes up 75% of the spins' squared length, with the same weights.", "Spins at the conduction edge: the band's two branches lie 104 meV apart. The edge lies 0.085 Å⁻¹ from the zone-boundary point k = (0, 0.5, 0.5), where time reversal makes them meet, and 28 meV lower than the band there. Near that point they part by 2αk, with a linear coefficient α of 0.85 eV Å along [1 0 0], 0.58 roughly along [0 3 1], and next to nothing at right angles to both. The edge's offset is partly in a direction with less splitting, and parts the levels only as 0.065 Å⁻¹ would at the largest α. The spins turn the opposite way to k as k goes round the point, in Dresselhaus's pattern. Their component along any one axis makes up at most 70% of their squared length, with each direction of k weighted by its splitting squared. Rashba's pattern makes up 4% of the spins' squared length, with the same weights."]}, "run_times": {"this_property": ["r²SCAN single point, 2 runs (6 atoms): 5 s (60 k-points) and 10 s (216 k-points) on 4 vCPUs (AMD EPYC).", "r²SCAN single point with band energies, 2 runs (6 atoms, 60 k-points): 10 s (bands at 76 k-points) and 16 s (bands at 16 k-points) on 4 vCPUs.", "r²SCAN+SOC single point with band energies (6 atoms, 60 k-points, with a search for the band edges over many further k-points): 19 s on 16 vCPUs (Intel Xeon).", "Together these used 7.8 vCPU-minutes."]}}